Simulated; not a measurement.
{"formula": "Ni3Si", "space_group": "Pm-3m", "property": "electron–phonon coupling and superconductivity", "method": {"name": "Harmonic phonons and their coupling to the electrons by linear response in r²SCAN, without spin–orbit coupling, and then the isotropic Eliashberg equations, with an assumed μ* of 0.13, the conventional value (arXiv:cond-mat/9604124), which we take at the phonons' root mean square energy", "program": "our DFT code", "known_error": "In our tests on 39 superconductors it gave 0.3 to 5.5 times the measured transition temperature, and typically 1.3 times, on 20 its λ was typically 1.5 times the value inferred from experiment, and a few metals that hardly superconduct, or don't, got transitions of up to 12 K."}, "notes": ["The mesh of phonons stands for a supercell 12 Å wide. The electrons' smearing of 0.4 eV, with which the phonons were calculated, can hide a weak charge-density wave.", "A transition temperature of zero means that none was found down to 0.1 K."], "caution": "The crystal's structure or ground state is in some doubt; see the notes after the results.", "structure": {"cell": {"a": 3.464}, "sites": [["Ni", "3c", 0, 0.5, 0.5], ["Si", "1a", 0, 0, 0]], "relaxed_in": "r²SCAN", "starting_structure": "a calculated one from the Materials Project"}, "values": {"electron_phonon_coupling_lambda": 0.13, "lambda_by_the_element_that_moves": {"Ni": 0.1, "Si": 0.03}, "three_lowest_branches_share_of_lambda_percent": 53, "most_strongly_coupled_share_of_the_zone_that_gives_half_of_lambda_percent": 23, "superconducting_temperature_K": 0.0, "superconducting_temperature_at_other_mu_star_K": {"0.10": 0, "0.16": 0}, "superconducting_temperature_anisotropic_K": 0.0, "sommerfeld_coefficient_with_phonon_enhancement_mJ_per_K2_per_mol_of_formula_units": 6.2, "states_of_both_spins_at_fermi_level_per_eV_per_atom": 0.59, "plasma_energy_eV": 2.0, "root_mean_square_fermi_speed_1e6_m_per_s": 0.16, "coupling_weighted_logarithmic_mean_phonon_energy_meV": 19, "coupling_weighted_root_mean_square_phonon_energy_meV": 25, "lambda_times_mean_square_phonon_energy_meV2": 78, "phonon_energy_below_which_half_of_lambda_lies_meV": 21, "highest_phonon_energy_meV": 44}, "ground_state": {"method": "r²SCAN", "program": "our DFT code", "energy_above_hull_meV_per_atom": 0, "magnetic_order": "none"}, "repeats": [{"of": "Eliashberg theory", "report": ["Superconductivity: VASP repeated it on the same r²SCAN crystal, by moving atoms in a supercell of 128 atoms, 12.0 Å wide, and worked out the matrix elements between 600 points of the Fermi surface. Our own sum over them gives λ = 0.13, with 0.59 states per eV per atom at VASP's Fermi level. The phonons that couple have a logarithmic mean of 18.8 meV and a root mean square of 24.5 meV, so λ⟨ω²⟩ = 76 meV². By McMillan's formula with μ* = 0.13, that leaves no transition above 0.2 K. On VASP's own bands, γ is then 6.27 mJ/(mol K²). The anisotropic equations weren't repeated. A soft phonon that lies between the supercell's own wavevectors can be missed, which puts λ too low.", "VASP took the crystal as our DFT code had relaxed it, so that structure is unchecked. VASP's values come from a supercell of 128 atoms, 12.0 Å wide, with phonons that are interpolated plainly. The repeat's λ is our own sum over VASP's matrix elements."]}], "notes_on_the_results": {"notes": ["With an eighth of the points on the mesh for the Fermi surface, λ comes out 6% higher. That is usually mostly the coarser mesh's own error, and no error bar. The full mesh's density of states is within 3% of the converged one. The phonons' own mesh wasn't refined.", "The remaining notes are on the crystal's structure and ground state.", "Learned potentials relaxed some other structures of this formula and put them higher, and DFT didn't calculate them, so one may still be lower."]}, "run_times": {"this_property": ["Our DFT code, r²SCAN single point (4 atoms, 256 k-points): 3 s on 4 vCPUs (AMD EPYC).", "Our DFT code, r²SCAN relaxation, 2 runs (4 atoms): 6 s (11×11×11 k-mesh, 5 steps) and 6 s (5,324 k-points, 2 steps) on 4 vCPUs (AMD EPYC).", "Our DFT code, r²SCAN DFPT electron–phonon coupling with its ground state, Boltzmann resistivity and Eliashberg equations (4 atoms, 864 k-points, 32-point q-mesh, 16,384-point fine k- and q-mesh): 9.2 min on 16 vCPUs (AMD EPYC).", "Together these used 2.5 vCPU-hours."]}}